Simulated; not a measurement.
{"formula": "Na2U2O7", "space_group": "C2/m", "property": "effective masses", "method": {"name": "r²SCAN without spin–orbit coupling or phonons, as the bare bands' conductivity masses, averaged over each edge's carriers at 300 K", "program": "The DFT code and BoltzTraP2 26.3.1"}, "notes": ["A carrier's mass is the harmonic mean over directions.", "The distance to the next band is the least at one k-point, among the states within 0.1 eV of the edge.", "Values are capped at 50 mₑ. A heavier mass is only rough, and the interpolation's noise can make it far too light.", "In reality an actinide's 5f bands are much changed by spin–orbit coupling and by correlation, which are left out, so the figures for any edge that is made of them are only a rough guide.", "Coordinates of k are in the reciprocal axes of the conventional cell.", "The remaining notes are on the crystal's structure and ground state.", "Where empty 5f levels set the gap, that in r²SCAN can be far narrower than a hybrid functional's, and we haven't tested it against measurement.", "With spin–orbit coupling a gap in r²SCAN is usually too narrow, so it needn't be nearer the real one than the gap without."], "caution": "Some of these results are doubtful; see the notes after them.", "values": {"electron_mass_mₑ": 16, "electron_masses_by_direction_mₑ": {"along b": 8.4, "along c": 14, "normal to the bc plane": "over 50"}, "electron_density_of_states_mass_mₑ": 18, "effective_density_of_conduction_states_at_300_K_per_cm3": 1.9e+21, "conduction_bottom_at": "zone-boundary point k = (1, 0, 0)", "distance_to_the_next_conduction_band_eV": 0.0, "hole_mass_mₑ": 4.0, "hole_masses_by_direction_mₑ": {"at 9° from the normal to the bc plane": 2.6, "along b": 4.8, "at 9° from c": 6.0}, "hole_density_of_states_mass_mₑ": 4.3, "effective_density_of_valence_states_at_300_K_per_cm3": 2.2e+20, "valence_top_at": "Γ", "distance_to_the_next_valence_band_eV": 0.21}, "structure": {"cell": {"a": 12.808, "b": 7.806, "c": 6.902, "beta": 111.59}, "sites": [["Na", "2a", 0, 0, 0], ["Na", "2b", 0, 0.5, 0], ["Na", "4h", 0, 0.2452, 0.5], ["U", "4e", 0.25, 0.25, 0], ["U", "4i", 0.2593, 0, 0.5426], ["O", "4i", 0.1053, 0, 0.4487], ["O", "4i", 0.2889, 0, 0.8987], ["O", "4i", 0.4148, 0, 0.6324], ["O", "8j", 0.0954, 0.21, 0.8904], ["O", "8j", 0.243, 0.2957, 0.6809]], "relaxed_in": "r²SCAN", "starting_structure": "a calculated one from the Materials Project"}, "ground_state": {"method": "r²SCAN", "program": "dft", "energy_above_hull_meV_per_atom": 0, "magnetic_order": "none"}, "notes_on_the_results": {"notes": ["The conduction band comes within 0.02 eV of its bottom at Γ too.", "Electrons, whose edge lies at the zone-boundary point k = (1, 0, 0): 8.39 mₑ along b, 14.2 along c and over 4300 normal to the bc plane, with a harmonic mean of 15.8. Their band comes within 0.02 eV of that edge at Γ, where the gap counts as direct. Their density-of-states mass, with all bands and valleys, is 17.8 mₑ. At the edge's own wavevector, the next band lies 0.05 eV higher. Among the states within 0.1 eV of the edge, that vertical distance falls to zero.", "HSE06 puts the conduction bottom at zone-boundary point k = (1, 0, −0.5), so the electrons' masses may differ from these.", "The remaining notes are on the crystal's structure and ground state.", "The crystal's relaxation began in space group P2_1/c with 44 atoms in the primitive cell, and ended within 0.03 Å of the higher symmetry of space group C2/m."], "on_the_method": {"known_error": "We have no test on bands as narrow as its electrons' and holes', whose masses depend strongly on the functional, and whose real carriers often hop as small polarons."}}, "run_times": {"this_property": ["r²SCAN single point with band energies, 5 runs (22 atoms, 30 k-points): from 7 s (bands at 48 k-points) to 24 s (bands at 320 k-points) on 16 vCPUs, summing to 78 s.", "r²SCAN single point with band energies (22 atoms, 30 k-points, bands at 1 k-point): 18 s on 4 vCPUs (Intel Xeon).", "BoltzTraP2, band interpolation and Boltzmann transport (22 atoms, 11 bands, 366 irreducible k-points): 10 s on 4 vCPUs (AMD EPYC).", "Together these used 23 vCPU-minutes."]}}